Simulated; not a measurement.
{"formula": "Ca2MgPuO6", "space_group": "P2_1/c", "property": "relaxed structure and formation energy", "method": {"name": "r²SCAN+U (U = 1 eV on Pu)", "program": "dft", "known_error": "On 18 oxides and halides of Np and Pu in our tests, each left out of the fit of its elements' energies, it missed measured formation enthalpies by 0.04 eV per atom on average, but, partly against estimated enthalpies, it put some halides 0.05 to 0.27 too low."}, "notes": ["A learned potential took the relaxation's first steps, and DFT finished it. No distortion of lower symmetry was looked for, except any that an order of spins or orbitals brings, so the crystal may be unstable against one.", "The values with spin–orbit coupling rest on a further run, with no atom moved and the spins started along c. All the others leave it out.", "The hull is built from a list of measured and predicted phases of these elements, in the same method. Most of those were relaxed by a learned potential and then loosely by DFT, which in a few left the potential's cell as it was.", "The energies of the metals with a U, and of O₂, F₂ and Cl₂, each have a shift that is fitted to measured formation enthalpies.", "The density takes Pu's mass number as 244.", "A label such as O1 counts that element's sites, in the structure's order.", "The formation energy is relative to fcc Ca, hcp Mg, Pu's fitted energy and O₂'s fitted energy.", "Our list of phases has no other structure of this formula, so none was compared.", "The moments on plutonium are the spins alone, without the orbital moment, which opposes the spin and is usually as large or larger. The real moments on plutonium, and their order, may be quite different, or they may vanish.", "Plutonium has no stable isotope, so this crystal is radioactive.", "The formation energy isn't corrected for spin–orbit coupling.", "In our tests on NpO₂ and PuO₂, the gap in r²SCAN+U was 0.9 to 1.4 eV too narrow (against the measured gaps in McCleskey et al., J. Appl. Phys. 113, 013515, 2013).", "r²SCAN+U can choose the wrong magnetic order, or give one to a crystal that really has none."], "caution": "Some of these results are doubtful; see the notes after them.", "structure": {"cell": {"a": 5.555, "b": 5.716, "c": 9.668, "beta": 124.76}, "sites": [["Ca", "4e", 0.2327, 0.0546, 0.7473], ["Mg", "2a", 0, 0, 0], ["Pu", "2d", 0.5, 0, 0.5], ["O", "4e", 0.1479, 0.1964, 0.4479], ["O", "4e", 0.2432, 0.7052, 0.4413], ["O", "4e", 0.3605, 0.0413, 0.2529]], "relaxed_in": "r²SCAN+U (U = 1 eV on Pu)", "before_relaxation": {"source": "a calculated one from the Alexandria database", "space_group": "P2_1/c", "cell": {"a": 5.593, "b": 5.773, "c": 9.741, "beta": 124.53}, "sites": [["Ca", "4e", 0.2325, 0.0533, 0.747], ["Mg", "2a", 0, 0, 0], ["Pu", "2d", 0.5, 0, 0.5], ["O", "4e", 0.1503, 0.1975, 0.4476], ["O", "4e", 0.2441, 0.7062, 0.4404], ["O", "4e", 0.3599, 0.0417, 0.253]]}}, "values": {"formation_energy_eV_per_atom": -3.049, "energy_above_hull_meV_per_atom": 33, "band_gap_eV": 1.17, "gap_is_direct": true, "least_direct_gap_eV": 1.17, "density_g_per_cm3": 5.85, "volume_Å3_per_atom": 12.61, "magnetic_order": "ferromagnetic", "kind_of_order_is_decided_in_this_method": true, "net_moment_μB_per_formula_unit": 2.0, "band_gap_with_spin_orbit_eV": 1.94, "dimensions_of_bonding": 3, "is_polar": false, "nearest_neighbours_Å": {"Pu–O": 2.05, "Mg–O": 2.1, "Ca–O": 2.33}, "neighbours": {"Ca": "8 O at 2.33 to 2.88 Å [1 more O at 3.34 Å]", "Mg": "6 O (4 at 2.10 and 2 at 2.11 Å) [MgO₆ octahedron, angles 87 to 93°]", "Pu": "6 O (2 at 2.05, 2 at 2.06 and 2 at 2.07 Å) [PuO₆ octahedron]", "O1": "1 Pu at 2.05 Å, 1 Mg at 2.10 Å and 3 Ca (1 at 2.35, 1 at 2.66 and 1 at 2.78 Å)", "O2": "1 Pu at 2.07 Å, 1 Mg at 2.10 Å and 3 Ca (1 at 2.37, 1 at 2.59 and 1 at 2.88 Å)", "O3": "1 Pu at 2.06 Å, 1 Mg at 2.11 Å and 2 Ca at 2.33 and 2.41 Å"}, "shortest_distances_of_other_pairs_Å": {"Ca–Mg": 3.22, "Ca–Pu": 3.24, "Ca–Ca": 3.87, "Mg–Pu": 3.97}, "lowest_mixture_of_other_formulas": [{"formula": "Ca3PuO6", "space_group": "R-3", "share_of_atoms": 0.5, "formation_energy_eV_per_atom": -3.153, "structure_is_by_analogy": true}, {"formula": "Ca2Pu2O7", "space_group": "P-1", "share_of_atoms": 0.275, "formation_energy_eV_per_atom": -3.259, "structure_is_by_analogy": true}, {"formula": "MgO", "space_group": "Fm-3m", "share_of_atoms": 0.2, "formation_energy_eV_per_atom": -3.047, "structure_is_from": "the Materials Project"}, {"formula": "O2", "share_of_atoms": 0.025}], "energy_above_that_mixture_meV_per_atom": 33}, "notes_on_the_results": {"notes": ["Through its 8 O, Ca shares faces with 1 Mg and 1 Pu, edges with 4 Ca, 2 Mg and 2 Pu, and corners with 6 Ca, 1 Mg and 1 Pu. Through its 6 O, Mg shares faces with 2 Ca, edges with 4 Ca, and corners with 2 Ca and 6 Pu. Through its 6 O, Pu shares faces with 2 Ca, edges with 4 Ca, and corners with 2 Ca and 6 Mg.", "Occupations of the f shells' natural orbitals, out of 1 for each spin, with U = 1 eV on Pu: Pu, majority 0.99, 0.98, 0.48, 0.46, 0.34, 0.19, 0.18 and minority 0.28, 0.27, 0.26, 0.14 × 2, 0.09, 0.00. These 5f orbitals are found without spin–orbit coupling, which would mix them, so the real states are combinations of them.", "The electrons with a U may settle in several states, and this is the lowest that a search found in this cell.", "The band gap is direct, at the zone-boundary point k = (0.5, 0, 0). Both edges of the gap belong to the majority spin. Here k is in the reciprocal axes of the conventional cell.", "Spin–orbit coupling takes its largest spin moment from 2.10 to 0.03 μB.", "A run with spin–orbit coupling can settle in several states, so it was started both afresh and from the saved density of a run without the coupling. A further start, from very small moments on Pu, ended 67 meV per Pu atom below the lower of those, which had a gap of 1.12 eV. So that further start gives the values with the coupling. In the state that is given, Pu's spin density nearly cancels within the atom, so its moment may exist only without the coupling. These starts can't rule out a still lower state. Each run that read the density was on the DFT code, and its time includes a repeat of the run that saved it."]}, "run_times": {"relaxation_and_ground_state": ["The learned potential PET-OMat, first guess at the structure, which DFT may not use (20 atoms): 8 s on 4 vCPUs (AMD EPYC).", "r²SCAN+U single point, 7 runs (20 atoms): from 15 s (36 k-points, light settings) to 1.8 min (36 k-points, spin-polarised) on 4 vCPUs (Intel Xeon), summing to 6.7 min.", "r²SCAN+U single point, 13 runs (spin-polarised): from 23 s (20 atoms, 36 k-points, light settings) to 4.6 min (40 atoms, 96 k-points) on 16 vCPUs (Intel Xeon), summing to 18 min.", "r²SCAN+U single point (80 atoms, 48 k-points, spin-polarised): 6.5 min on 32 vCPUs (Intel Xeon).", "r²SCAN+U search for the lowest filling of the orbitals, 2 runs (20 atoms, 12 k-points, spin-polarised, light settings): 28 to 39 s each on 4 vCPUs (Intel Xeon).", "r²SCAN+U relaxation (20 atoms, 36 k-points, spin-polarised, 7 steps): 2.0 min on 16 vCPUs (Intel Xeon).", "r²SCAN+U single point with band energies, 4 runs (20 atoms, spin-polarised): from 27 s (24 k-points, bands at 15 k-points) to 99 s (192 k-points, bands at 91 k-points) on 16 vCPUs, summing to 4.0 min.", "r²SCAN+U+SOC single point with band energies (20 atoms, 24 k-points, bands at 15 k-points): 2.5 min on 16 vCPUs (Intel Xeon).", "r²SCAN+U+SOC single point with band energies, 3 runs (20 atoms, 24 k-points): from 5.0 min (bands at 15 k-points) to 35 min (with a search for the band edges over many further k-points) on 4 vCPUs (Intel Xeon), summing to 55 min.", "Together these used 15 vCPU-hours."]}}